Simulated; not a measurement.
{"formula": "V2GeC", "space_group": "P6_3/mmc", "property": "optical response and colour of a metal", "method": {"name": "r²SCAN", "program": "dft", "known_error": "In our tests on 21 metals, its reflectance near 633 nm missed the measured one by 4 percentage points in the median, but by 19 to 28 in copper, TiN and AuAl₂, and in an earlier test by 38 in VN."}, "notes": ["The spectrum is that of independent particles, without local fields or spin–orbit coupling. The free electrons' damping isn't calculated, but taken as 0.1 eV. The transitions between bands are smeared by 0.1 eV, and their lifetimes, which would smooth peaks and dips, are left out.", "A reflectance is a flat surface's at normal incidence, and the colour is that of its mirror reflection in daylight. They and ε are means over polarisations. The film is free-standing and has that mean ε, and the sunlight is AM1.5G. The sphere is far smaller than the wavelength, and a value for a range is a mean over photon energy. The dip is the lowest clear local minimum from 390 to 750 nm, and its place is only rough.", "The lowest plasmon is taken as the first energy at which ε₁ rises through zero with an ε₂ under 2, or under 5 if that zero is sharp. The strongest peak of energy loss can lie far higher. Over 8 eV ε₁ often grazes zero, so the plasmon can be many eV wide, and another zero could have counted. Its energy hasn't been tested against measurement."], "values": {"unscreened_plasma_energy_of_free_electrons_eV": 4.16, "least_unscreened_plasma_energy_over_polarisations_eV": 4.06, "polarisation_of_plasmon_and_onset": "none, as they are those of the mean ε", "lowest_plasmon_eV": 19.5, "interband_onset_eV": null, "reflectance_percent": {"450 nm": 45, "550 nm": 50, "633 nm": 56, "650 nm": 55}, "permittivity_at_633_nm": {"ε1": -0.23, "ε2": 20}, "dip_in_reflectance": {"wavelength_nm": 750, "reflectance_percent": 50}, "interband_ε2": {"0.5 eV": 30, "0.75 eV": 53, "1 eV": 50, "1.25 eV": 34, "1.5 eV": 23, "2 eV": 19, "3 eV": 15, "5 eV": 18}, "plasmonic_quality_−ε1/ε2_at_633_nm": 0.01, "colour_CIELAB": {"L*": 76, "a*": 5, "b*": 6, "C*": 8}, "sunlight_absorbed_by_an_opaque_piece_percent": 44, "daylight_through_a_10_nm_film_percent": 29, "width_of_hyperbolic_range_eV": 0.0, "absorption_of_a_small_sphere_in_water_um2_per_um3": {"400 to 700 nm": 14, "700 to 1350 nm": 5.4}, "mean_interband_ε2_from_800_to_2500_nm": 41}, "structure": {"cell": {"a": 3.001, "c": 12.031}, "sites": [["V", "4f", "1/3", "2/3", 0.5888], ["Ge", "2c", "1/3", "2/3", 0.25], ["C", "2a", 0, 0, 0]], "relaxed_in": "r²SCAN", "starting_structure": "a calculated one from the Materials Project"}, "ground_state": {"method": "r²SCAN", "program": "dft", "energy_above_hull_meV_per_atom": 0, "magnetic_order": "none"}, "notes_on_the_results": {"notes": ["The DFT code found the electrons' ground state again for the spectrum, with its own PAW datasets, at the structure that an earlier build had relaxed. The spectrum's ε₁ includes, at each photon energy, the part from the empty bands above those that are summed, and from the atoms' cores where their datasets allow that.", "The free electrons' plasma energy is 4.16 eV (4.2 across c and 4.1 along c). The mean ε₁ first rises through zero at 0.53 eV, but with an ε₂ of 44 that is too damped to count as a plasmon. The lowest zero that is sharp, or has little loss, is the plasmon at 19.50 eV.", "Up to 8 eV, the mean ε₂ of the transitions between bands has local peaks of 51 at 0.8 eV, 16 at 2.8 eV and 18 at 5.0 eV. It is already over 1 at 0.3 eV, the lowest energy that is looked at, so no onset is given. A clear window, in which it stays under 1 just above the plasmon, is looked for only where the plasmon lies under 5 eV.", "At 633 nm, by axis, ε is 7.2 + 20i across c and −15 + 22i along c. Depending on the polarisation, it reflects 49% across c and 71% along c, a contrast of 22 points.", "Between 0.5 and 5 eV, a small sphere of it in water absorbs with its most prominent peak at 1.56 eV, where its cross-section for each volume is 9.3 μm² per μm³ and ε is 0.35 + 13i for the polarisation that absorbs most. By 5 eV that cross-section has risen further, to 26. The sphere's plasmon needs ε₁ near −3.5 and a small ε₂.", "From 1.56 eV to 2.59 eV, ε₁ is negative for one polarisation and positive for another, and that is the widest of several such stretches. But to count as hyperbolic it has to be larger in size than ε₂ in both, and no such range is 0.05 eV wide. Within that stretch it comes nearest at 1.85 eV, where ε is 8.8 + 18i across c and −14 + 28i along c.", "ε₁ only grazes zero at the plasmon of 19.50 eV, so a small change in ε₁ would remove that crossing. At energies just above the plasmon it stays under 0.02, and it turns negative again at 19.66 eV. Its widest positive stretch after that is from 21.31 eV to the spectrum's end, at 24.00 eV."]}, "run_times": {"this_property": ["r²SCAN single point with independent-particle optics (8 atoms, 784 k-points, 53 empty bands, k·p interpolation between the k-points): 28 s on 16 vCPUs (Intel Xeon)."]}}